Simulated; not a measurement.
{"formula": "Tb2CuGe4O12", "space_group": "P-1", "property": "infrared spectrum", "method": {"name": "r²SCAN, from the harmonic vibrations at Γ and the Born charges, with those charges from Berry phases, and with the electronic permittivity in HSE06", "program": "our DFT code", "known_error": "In our tests of r²SCAN on 200 measured infrared and Raman lines of 41 crystals, half of the frequencies were within 1.6% and nine in ten within 7%, soft ones worst, but no intensity was compared with a measurement; none of those tests used our PAW files with 4f in the core or was on a magnet."}, "notes": ["In our tests HSE06's electronic permittivity was 5% below the measured one in MnO, and 7 to 25% below PBEsol+U's in four oxides.", "By symmetry, the optical modes are 27Ag, seen in Raman spectra alone; and 27Au, seen in infrared spectra alone.", "Only a few kinds of bond are examined in naming a mode's motion, so it may also stretch others.", "The lines are at their harmonic, transverse frequencies. Stability away from Γ wasn't calculated. Intensities are areas, averaged over directions and for a mole of the formula as it's written. A relative one has the largest as 100, and is null where symmetry forbids the line. Only the main shares of the kinetic energy are given.", "The remaining notes are on the crystal's structure and ground state.", "Tb is calculated as trivalent, with its 4f electrons held in the core, so their moment and levels are left out. Its PAW file is pslibrary's, regenerated with an added f projector that was set by agreement with VASP.", "Tb's filled 4f level can really lie above the anions' bands, and narrow the gap greatly.", "r²SCAN can choose the wrong magnetic order, or give one to a crystal that really has none."], "caution": "Some of these results are doubtful; see the notes after them.", "structure": {"cell": {"a": 4.919, "b": 7.232, "c": 7.943, "alpha": 66.4, "beta": 87.1, "gamma": 77.28}, "sites": [["Tb", "2i", 0.0481, 0.7685, 0.4533], ["Cu", "1a", 0, 0, 0], ["Ge", "2i", 0.4208, 0.3829, 0.7961], ["Ge", "2i", 0.4608, 0.1677, 0.2218], ["O", "2i", 0.2192, 0.4214, 0.608], ["O", "2i", 0.2293, 0.0653, 0.3875], ["O", "2i", 0.2474, 1.0058, 0.7985], ["O", "2i", 0.2522, 0.7736, 0.1905], ["O", "2i", 0.2659, 0.3053, 0.0103], ["O", "2i", 0.4157, 0.6546, 0.7148]], "relaxed_in": "r²SCAN", "starting_structure": "a measured one from the Crystallography Open Database"}, "values": {"infrared_active_lines": 27, "strongest_line_cm-1": 758, "its_intensity_km_per_mol": 2074, "total_intensity_km_per_mol": 12158, "highest_polar_longitudinal_frequency_cm-1": 902, "lines": [{"frequency_cm-1": 75, "symmetry": "Ag", "relative_intensity": null, "raman_active": true, "kinetic_energy": "Tb 45%, Ge 33%, O 22%"}, {"frequency_cm-1": 86, "symmetry": "Au", "relative_intensity": 0, "raman_active": false, "kinetic_energy": "Cu 59%, O 32%"}, {"frequency_cm-1": 105, "symmetry": "Ag", "relative_intensity": null, "raman_active": true, "kinetic_energy": "O 66%, Ge 19%", "motion": "bends Ge₄O₁₂ groups"}, {"frequency_cm-1": 111, "symmetry": "Ag", "relative_intensity": null, "raman_active": true, "kinetic_energy": "Tb 57%, O 31%"}, {"frequency_cm-1": 124, "symmetry": "Ag", "relative_intensity": null, "raman_active": true, "kinetic_energy": "O 51%, Tb 26%, Ge 23%", "motion": "bends Ge₄O₁₂ groups"}, {"frequency_cm-1": 129, "symmetry": "Au", "relative_intensity": 3, "raman_active": false, "kinetic_energy": "Tb 41%, O 29%, Ge 27%"}, {"frequency_cm-1": 130, "symmetry": "Ag", "relative_intensity": null, "raman_active": true, "kinetic_energy": "Ge 43%, Tb 35%, O 22%"}, {"frequency_cm-1": 135, "symmetry": "Au", "relative_intensity": 1, "raman_active": false, "kinetic_energy": "O 46%, Ge 22%, Cu 18%", "motion": "bends Ge₄O₁₂ groups"}, {"frequency_cm-1": 147, "symmetry": "Au", "relative_intensity": 3, "raman_active": false, "kinetic_energy": "Tb 51%, Cu 21%"}, {"frequency_cm-1": 152, "symmetry": "Ag", "relative_intensity": null, "raman_active": true, "kinetic_energy": "Ge 54%, O 26%, Tb 20%"}, {"frequency_cm-1": 164, "symmetry": "Ag", "relative_intensity": null, "raman_active": true, "kinetic_energy": "Tb 35%, O 33%, Ge 32%"}, {"frequency_cm-1": 183, "symmetry": "Au", "relative_intensity": 14, "raman_active": false, "kinetic_energy": "O 53%, Cu 22%"}, {"frequency_cm-1": 196, "symmetry": "Ag", "relative_intensity": null, "raman_active": true, "kinetic_energy": "O 47%, Ge 34%, Tb 19%"}, {"frequency_cm-1": 198, "symmetry": "Au", "relative_intensity": 4, "raman_active": false, "kinetic_energy": "Tb 32%, O 31%, Ge 23%"}, {"frequency_cm-1": 212, "symmetry": "Au", "relative_intensity": 3, "raman_active": false, "kinetic_energy": "O 59%, Ge 28%", "motion": "bends Ge₄O₁₂ groups"}, {"frequency_cm-1": 220, "symmetry": "Ag", "relative_intensity": null, "raman_active": true, "kinetic_energy": "O 63%, Tb 21%, Ge 16%", "motion": "bends Ge₄O₁₂ groups"}, {"frequency_cm-1": 225, "symmetry": "Au", "relative_intensity": 14, "raman_active": false, "kinetic_energy": "O 52%, Cu 33%", "motion": "bends Ge₄O₁₂ groups"}, {"frequency_cm-1": 231, "symmetry": "Au", "relative_intensity": 15, "raman_active": false, "kinetic_energy": "O 71%, Ge 25%", "motion": "bends Ge₄O₁₂ groups"}, {"frequency_cm-1": 234, "symmetry": "Ag", "relative_intensity": null, "raman_active": true, "kinetic_energy": "O 67%, Ge 28%", "motion": "bends Ge₄O₁₂ groups"}, {"frequency_cm-1": 247, "symmetry": "Au", "relative_intensity": 8, "raman_active": false, "kinetic_energy": "O 52%, Ge 24%", "motion": "bends Ge₄O₁₂ groups"}, {"frequency_cm-1": 259, "symmetry": "Au", "relative_intensity": 15, "raman_active": false, "kinetic_energy": "O 71%, Ge 20%", "motion": "bends Ge₄O₁₂ groups"}, {"frequency_cm-1": 265, "symmetry": "Ag", "relative_intensity": null, "raman_active": true, "kinetic_energy": "O 61%, Ge 33%", "motion": "bends Ge₄O₁₂ groups"}, {"frequency_cm-1": 270, "symmetry": "Ag", "relative_intensity": null, "raman_active": true, "kinetic_energy": "Ge 58%, O 38%", "motion": "bends Ge₄O₁₂ groups"}, {"frequency_cm-1": 272, "symmetry": "Au", "relative_intensity": 3, "raman_active": false, "kinetic_energy": "Ge 50%, O 34%", "motion": "bends Ge₄O₁₂ groups"}, {"frequency_cm-1": 283, "symmetry": "Au", "relative_intensity": 8, "raman_active": false, "kinetic_energy": "O 55%, Ge 30%", "motion": "bends Ge₄O₁₂ groups"}, {"frequency_cm-1": 297, "symmetry": "Ag", "relative_intensity": null, "raman_active": true, "kinetic_energy": "O 63%, Ge 35%", "motion": "bends Ge₄O₁₂ groups"}, {"frequency_cm-1": 307, "symmetry": "Ag", "relative_intensity": null, "raman_active": true, "kinetic_energy": "O 84%", "motion": "bends Ge₄O₁₂ groups"}, {"frequency_cm-1": 313, "symmetry": "Au", "relative_intensity": 6, "raman_active": false, "kinetic_energy": "O 55%, Ge 28%", "motion": "bends Ge₄O₁₂ groups"}, {"frequency_cm-1": 325, "symmetry": "Au", "relative_intensity": 5, "raman_active": false, "kinetic_energy": "O 45%, Ge 40%", "motion": "bends Ge₄O₁₂ groups"}, {"frequency_cm-1": 356, "symmetry": "Ag", "relative_intensity": null, "raman_active": true, "kinetic_energy": "O 69%, Ge 29%", "motion": "bends Ge₄O₁₂ groups"}, {"frequency_cm-1": 389, "symmetry": "Au", "relative_intensity": 16, "raman_active": false, "kinetic_energy": "O 85%", "motion": "bends Ge₄O₁₂ groups"}, {"frequency_cm-1": 395, "symmetry": "Ag", "relative_intensity": null, "raman_active": true, "kinetic_energy": "O 88%", "motion": "bends Ge₄O₁₂ groups"}, {"frequency_cm-1": 406, "symmetry": "Ag", "relative_intensity": null, "raman_active": true, "kinetic_energy": "O 84%", "motion": "bends Ge₄O₁₂ groups"}, {"frequency_cm-1": 414, "symmetry": "Au", "relative_intensity": 57, "raman_active": false, "kinetic_energy": "O 81%, Ge 15%", "motion": "bends Ge₄O₁₂ groups"}, {"frequency_cm-1": 428, "symmetry": "Ag", "relative_intensity": null, "raman_active": true, "kinetic_energy": "O 95%", "motion": "bends Ge₄O₁₂ groups"}, {"frequency_cm-1": 448, "symmetry": "Au", "relative_intensity": 74, "raman_active": false, "kinetic_energy": "O 77%"}, {"frequency_cm-1": 481, "symmetry": "Ag", "relative_intensity": null, "raman_active": true, "kinetic_energy": "O 91%", "motion": "bends Ge₄O₁₂ groups"}, {"frequency_cm-1": 489, "symmetry": "Au", "relative_intensity": 12, "raman_active": false, "kinetic_energy": "O 89%", "motion": "bends Ge₄O₁₂ groups"}, {"frequency_cm-1": 542, "symmetry": "Ag", "relative_intensity": null, "raman_active": true, "kinetic_energy": "O 93%", "motion": "bends Ge₄O₁₂ groups"}, {"frequency_cm-1": 546, "symmetry": "Au", "relative_intensity": 21, "raman_active": false, "kinetic_energy": "O 78%, Ge 21%", "motion": "stretches Ge–O"}, {"frequency_cm-1": 557, "symmetry": "Au", "relative_intensity": 5, "raman_active": false, "kinetic_energy": "O 87%", "motion": "bends Ge₄O₁₂ groups"}, {"frequency_cm-1": 563, "symmetry": "Ag", "relative_intensity": null, "raman_active": true, "kinetic_energy": "O 68%, Ge 32%", "motion": "stretches Ge–O"}, {"frequency_cm-1": 734, "symmetry": "Au", "relative_intensity": 78, "raman_active": false, "kinetic_energy": "O 86%", "motion": "stretches Ge–O"}, {"frequency_cm-1": 745, "symmetry": "Ag", "relative_intensity": null, "raman_active": true, "kinetic_energy": "O 89%", "motion": "stretches Ge–O"}, {"frequency_cm-1": 758, "symmetry": "Au", "relative_intensity": 100, "raman_active": false, "kinetic_energy": "O 85%", "motion": "stretches Ge–O"}, {"frequency_cm-1": 769, "symmetry": "Au", "relative_intensity": 85, "raman_active": false, "kinetic_energy": "O 86%", "motion": "stretches Ge–O"}, {"frequency_cm-1": 770, "symmetry": "Ag", "relative_intensity": null, "raman_active": true, "kinetic_energy": "O 85%, Ge 15%", "motion": "stretches Ge–O antisymmetrically"}, {"frequency_cm-1": 791, "symmetry": "Ag", "relative_intensity": null, "raman_active": true, "kinetic_energy": "O 89%", "motion": "stretches Ge–O antisymmetrically"}, {"frequency_cm-1": 803, "symmetry": "Au", "relative_intensity": 2, "raman_active": false, "kinetic_energy": "O 88%", "motion": "stretches Ge–O"}, {"frequency_cm-1": 830, "symmetry": "Ag", "relative_intensity": null, "raman_active": true, "kinetic_energy": "O 87%", "motion": "stretches Ge–O antisymmetrically"}, {"frequency_cm-1": 845, "symmetry": "Ag", "relative_intensity": null, "raman_active": true, "kinetic_energy": "O 90%", "motion": "stretches Ge–O"}, {"frequency_cm-1": 857, "symmetry": "Au", "relative_intensity": 21, "raman_active": false, "kinetic_energy": "O 94%", "motion": "stretches Ge–O"}, {"frequency_cm-1": 876, "symmetry": "Au", "relative_intensity": 14, "raman_active": false, "kinetic_energy": "O 95%", "motion": "stretches Ge–O"}, {"frequency_cm-1": 882, "symmetry": "Ag", "relative_intensity": null, "raman_active": true, "kinetic_energy": "O 97%", "motion": "stretches Ge–O"}]}, "ground_state": {"method": "r²SCAN", "program": "our DFT code", "energy_above_hull_meV_per_atom": 21, "magnetic_order_without_4f_moments": "antiferromagnetic", "kind_of_order_is_decided_in_this_method": false}, "notes_on_the_results": {"notes": ["The second strongest line, at 769 cm⁻¹, is 85% as strong as the strongest, so a small error could make them change places.", "The Born charges, as means over directions and each element's atoms, are 3.89 for Tb, 1.92 for Cu, 3.45 for Ge and −1.96 for O. A line's dipole needn't follow from the mean Born charges, since their principal values run from 1.16 to 2.40 for Cu and from −3.14 to −1.08 for O.", "The remaining notes are on the crystal's structure and ground state.", "The magnetic order is undecided, since the lowest states are too close to rank with confidence.", "The gap depends on the order: in r²SCAN and on the same k-points, another state, with a net moment of 1.0 μB per formula unit, has a gap that is 0.10 eV narrower.", "Without a U, the gap in r²SCAN of a compound with moments on an open d shell can be several times too narrow."]}, "run_times": {"this_property": ["Our DFT code, r²SCAN finite-difference Γ-point phonons with their ground state (38 atoms, 40 k-points, spin-polarised): 5.5 h on 16 vCPUs (Intel Xeon).", "Our DFT code, r²SCAN single point with Berry-phase polarisation, 58 runs (38 atoms, 48 k-points, spin-polarised): 42 s to 3.0 min each on 16 vCPUs, summing to 91 min.", "Our DFT code, HSE06 single point (38 atoms, 12 k-points, spin-polarised): 12 min on 16 vCPUs (Intel Xeon).", "Our DFT code, HSE06 DFPT permittivity and Born charges with their ground state (38 atoms, 12 k-points, spin-polarised): 37 min on 32 vCPUs (Intel Xeon).", "Together these used 135 vCPU-hours."]}}